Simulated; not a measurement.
{"formula": "SrAgFe2Cl8", "space_group": "C2/m", "property": "relaxed structure and formation energy", "method": {"name": "r²SCAN+U+rVV10 (U = 2.5 eV on Fe)", "program": "dft", "known_error": "On oxides and halides with a U in our tests, it missed measured formation enthalpies by 0.03 eV per atom and volumes by 2% on average. Its competing phases and elements may have used any of our builds. Put on one zero, their energies agreed within 0.13 meV per atom in nine of ten, but about one magnetic run in fifty ended in another state."}, "notes": ["A learned potential took the relaxation's first steps, and DFT finished it. No distortion of lower symmetry was looked for, except any that an order of spins or orbitals brings, so the crystal may be unstable against one.", "The hull is built from a list of measured and predicted phases of these elements, in the same method. Most of those were relaxed by a learned potential and then loosely by DFT, which in a few left the potential's cell as it was.", "The energies of the metals with a U, and of O₂, F₂ and Cl₂, each have a shift that is fitted to measured formation enthalpies.", "A label such as Ag1 counts that element's sites, in the structure's order.", "Our list of phases has no other structure of this formula, so none was compared.", "In our tests on five chlorides and bromides, the gap in r²SCAN with a U was up to 1.5 eV too narrow.", "r²SCAN+U+rVV10 can choose the wrong magnetic order, or give one to a crystal that really has none.", "With a U, an order of the d orbitals can distort a crystal far more than it really does."], "caution": "Some of these results are doubtful; see the notes after them.", "values": {"formation_energy_eV_per_atom": -1.387, "energy_above_hull_meV_per_atom": 85, "band_gap_eV": 0.87, "gap_is_direct": false, "least_direct_gap_eV": 0.88, "density_g_per_cm3": 3.02, "volume_Å3_per_atom": 27.09, "magnetic_order": "antiferromagnetic", "kind_of_order_is_decided_in_this_method": true, "net_moment_μB_per_formula_unit": 0.0, "dimensions_of_bonding": 3, "is_polar": false, "nearest_neighbours_Å": {"Fe–Cl": 2.18, "Ag–Cl": 2.49, "Sr–Cl": 2.8}, "neighbours": {"Ag1": "6 Cl (4 at 2.70 and 2 at 2.75 Å) [AgCl₆ octahedron, angles 87 to 93°]", "Ag2": "6 Cl (2 at 2.49 and 4 at 2.86 Å, the nearest two 180° apart) [AgCl₆ octahedron, uneven bonds, angles 86 to 94°]", "Sr": "6 Cl at 2.80 to 2.98 Å [SrCl₆ octahedron, angles 81 to 105°]", "Fe1": "4 Cl (1 at 2.18, 1 at 2.22 and 2 at 2.24 Å) [FeCl₄ tetrahedron, angles 106 to 119°]", "Fe2": "4 Cl (1 at 2.27, 1 at 2.33 and 2 at 2.34 Å) [FeCl₄ tetrahedron, angles 103 to 118°]", "Cl1 and Cl4": "1 Fe at 2.18 to 2.27 Å and 1 Ag at 2.49 to 2.75 Å (Fe–Cl–Ag 122 to 124°)", "Cl2 and Cl3": "1 Fe at 2.22 to 2.33 Å and 1 Sr at 2.80 to 2.98 Å", "Cl5 and Cl6": "1 Fe at 2.24 to 2.34 Å, 1 Ag at 2.70 to 2.86 Å and 1 Sr at 2.86 to 2.97 Å"}, "lowest_mixture_of_other_formulas": [{"formula": "FeCl3", "space_group": "R-3", "share_of_atoms": 0.333, "formation_energy_eV_per_atom": -1.054, "structure_is_from": "the Materials Project"}, {"formula": "FeCl2", "space_group": "C2/m", "share_of_atoms": 0.25, "formation_energy_eV_per_atom": -1.217, "structure_is_from": "the Materials Project"}, {"formula": "SrCl2", "space_group": "Pnma", "share_of_atoms": 0.25, "formation_energy_eV_per_atom": -2.857, "structure_is_by_analogy": true}, {"formula": "AgCl", "space_group": "Fm-3m", "share_of_atoms": 0.167, "formation_energy_eV_per_atom": -0.617, "structure_is_from": "the Materials Project"}], "energy_above_that_mixture_meV_per_atom": 85}, "structure": {"cell": {"a": 19.36, "b": 7.481, "c": 10.397, "beta": 120.26}, "sites": [["Ag", "2a", 0, 0, 0], ["Ag", "2d", 0, 0.5, 0.5], ["Sr", "4i", 0.2405, 0, 0.2585], ["Fe", "4i", 0.123, 0, 0.7496], ["Fe", "4i", 0.3938, 0, 0.7669], ["Cl", "4i", 0.0092, 0, 0.7441], ["Cl", "4i", 0.2362, 0, 0.9677], ["Cl", "4i", 0.2686, 0, 0.5503], ["Cl", "4i", 0.496, 0, 0.2568], ["Cl", "8j", 0.1146, 0.2534, 0.1027], ["Cl", "8j", 0.1255, 0.2399, 0.6227]], "relaxed_in": "r²SCAN+U+rVV10 (U = 2.5 eV on Fe)", "before_relaxation": {"source": "a calculated one from the Alexandria database", "space_group": "P-3m1", "cell": {"a": 7.34, "c": 7.969}, "sites": [["Ag", "1a", 0, 0, 0], ["Sr", "1b", 0, 0, 0.5], ["Fe", "2d", "1/3", "2/3", 0.3212], ["Cl", "2d", "1/3", "2/3", 0.5948], ["Cl", "6i", 0.1632, 0.8368, 0.2307]]}}, "notes_on_the_results": {"notes": ["The crystal's relaxation began in space group P-3m1 with 12 atoms in the primitive cell, and didn't keep that symmetry.", "Through its 6 Cl, each Ag shares edges with 2 Sr, and corners with 6 Fe. Through its 6 Cl, Sr shares edges with 2 Ag, and corners with 6 Fe. Through its 4 Cl, each Fe shares corners with 3 Ag and 3 Sr.", "The formation energy is relative to fcc Ag, fcc Sr (ferromagnetic in r²SCAN+rVV10, unlike the real metal; the moments lower that metal by about 8 meV per Sr atom), Fe's fitted energy and Cl₂'s fitted energy.", "The SrCl₂ in the mixture lies 9 meV per atom below a measured form, which is in space group Fm-3m (COD 1541509).", "Against the structure on which the magnetic orders were first compared, the lowest one's relaxation shifts atoms by up to 0.24 Å.", "Occupations of the d shells' natural orbitals, out of 1 for each spin, with U = 2.5 eV on Fe: Fe2, majority 1.00 × 3, 0.99 × 2 and minority 0.99, 0.10, 0.09, 0.07, 0.04; Fe1, majority 1.00 × 4, 0.99 and minority 0.26, 0.24, 0.23, 0.13, 0.12.", "The electrons with a U may settle in several states, and this is the lowest that a search found in this cell. The orbitals with a U have less symmetry than the starting structure, and the atoms were free to follow.", "The band gap is indirect, from Γ to the zone-boundary point k = (0.5, 0.5, 0). The least direct gap lies at the zone-boundary point k = (1, 0, 0). Here k is in the reciprocal axes of the conventional cell."]}, "run_times": {"relaxation_and_ground_state": ["The learned potential PET-OMat, first guess at the structure, which DFT may not use (12 atoms): 9 s on 4 vCPUs (AMD EPYC).", "r²SCAN+U+rVV10 single point, 2 runs (12 atoms, 36 k-points, spin-polarised): 85 s to 4.6 min each on 4 vCPUs (Intel Xeon).", "r²SCAN+U+rVV10 single point, 9 runs (spin-polarised): from 20 s (12 atoms, 60 k-points, light settings) to 9.0 min (24 atoms, 32 k-points, light settings) on 16 vCPUs, summing to 17 min.", "r²SCAN+U+rVV10 search for the lowest filling of the orbitals, 3 runs (spin-polarised, light settings): from 2.0 min to 7.3 min (both of those: 12 atoms, 9 k-points) on 4 vCPUs (Intel Xeon), summing to 14 min.", "r²SCAN+U+rVV10 single point, 7 runs (12 atoms): from 15 s (60 k-points, light settings) to 60 s (36 k-points, spin-polarised) on 4 vCPUs (Intel Xeon), summing to 3.7 min.", "r²SCAN+U+rVV10 single point, 28 runs (spin-polarised): from 9 s (12 atoms, 60 k-points, light settings) to 98 s (24 atoms, 72 k-points) on 16 vCPUs (Intel Xeon), summing to 15 min.", "r²SCAN+U+rVV10 relaxation, 15 runs (spin-polarised): from 10 s (12 atoms, 60 k-points, 2 steps) to 7.0 min (24 atoms, 72 k-points, 13 steps) on 16 vCPUs (Intel Xeon), summing to 25 min.", "r²SCAN+U+rVV10 single point with band energies, 2 runs (24 atoms, 72 k-points, spin-polarised): 2.4 min (bands at 81 k-points) and 2.8 min (bands at 37 k-points) on 16 vCPUs (Intel Xeon).", "Together these used 18 vCPU-hours."]}}